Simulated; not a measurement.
{"formula": "MgIn2S4", "space_group": "Fd-3m", "property": "effective masses", "method": {"name": "r²SCAN without spin–orbit coupling or phonons, as the bare bands' conductivity masses, averaged over each edge's carriers at 300 K", "program": "The DFT code and BoltzTraP2 26.3.1", "known_error": "In our tests against HSE06 with spin–orbit coupling, r²SCAN's mean masses were 8% off for the electrons of 12 semiconductors and 13% off for the holes of nine, which were mostly too light."}, "notes": ["The distance to the next band is the least at one k-point, among the states within 0.1 eV of the edge.", "Spin–orbit coupling on its heavy atoms can change the masses markedly.", "Spin–orbit coupling splits a degenerate valence top, and in our tests on nine cubic crystals made the holes' density-of-states mass 1.8 times lighter.", "The remaining notes are on the crystal's structure and ground state.", "The gap in r²SCAN is typically 20 to 30% too narrow, by our tests."], "caution": "The crystal's structure or ground state is in some doubt; see the notes after the results.", "values": {"electron_mass_mₑ": 0.4, "electron_density_of_states_mass_mₑ": 0.84, "effective_density_of_conduction_states_at_300_K_per_cm3": 1.9e+19, "conduction_bottom_at": "Γ", "distance_to_the_next_conduction_band_eV": 0.0, "hole_mass_mₑ": 1.9, "hole_density_of_states_mass_mₑ": 6.4, "effective_density_of_valence_states_at_300_K_per_cm3": 4.1e+20, "valence_top_at": "Γ", "distance_to_the_next_valence_band_eV": 0.0}, "structure": {"origin_choice": 2, "cell": {"a": 10.802}, "sites": [["Mg", "8a", 0.125, 0.125, 0.125], ["In", "16d", 0.5, 0.5, 0.5], ["S", "32e", 0.2571, 0.2571, 0.2571]], "relaxed_in": "r²SCAN", "starting_structure": "a calculated one from the Materials Project"}, "ground_state": {"method": "r²SCAN", "program": "dft", "energy_above_hull_meV_per_atom": 0, "magnetic_order": "none"}, "notes_on_the_results": {"notes": ["Three bands meet at the conduction bottom.", "Three bands meet at the valence top.", "The remaining notes are on the crystal's structure and ground state.", "Only estimates put some other structures of this formula higher, so one may still be lower. They rest partly on a stored DFT result in the DFT code's r²SCAN+rVV10, shifted by a fit to the scale of the DFT code's r²SCAN, and partly on a structure that a learned potential relaxed, and DFT didn't."]}, "run_times": {"this_property": ["r²SCAN single point with band energies (14 atoms, 3×3×3 k-mesh, bands at 16 k-points): 7 s on 4 vCPUs (AMD EPYC).", "r²SCAN single point with band energies, 5 runs (14 atoms, 3×3×3 k-mesh): from 4 s (bands at 58 k-points) to 13 s (bands at 320 k-points) on 16 vCPUs (AMD EPYC), summing to 47 s.", "BoltzTraP2, band interpolation and Boltzmann transport (14 atoms, 12 bands, 375 irreducible k-points): 10 s on 4 vCPUs (Intel Xeon).", "Together these used 14 vCPU-minutes."]}}